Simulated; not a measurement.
{"formula": "Na3CuF7", "space_group": "Cm", "property": "electric field gradients and quadrupole couplings", "method": {"name": "r²SCAN", "program": "dft", "known_error": "In our tests on 74 crystals, none a known magnet or with a U, 83 quadrupole couplings lay typically 10% from the measured ones, but small ones can be far off, and in four salts with nearly degenerate d orbitals Fe's Mössbauer splittings were mostly 1.6 to 3 times too large."}, "notes": ["The gradients are for atoms at rest. Vzz is the tensor's principal value of largest size. A coupling is the size of eQVzz/h, for the isotope's tabulated quadrupole moment Q (Stone, IAEA, INDC(NDS)-0833, 2021). A site's number counts its element's sites in the structure's order.", "The gradients are those of the magnetic state, whose order, uneven filling of the orbitals or slight distortion can give a site a gradient or an asymmetry that the structure's symmetry forbids. Where it makes a site's atoms differ, the largest is given. An NQR line leaves out the hyperfine field of that order, which would split it.", "The remaining notes are on the crystal's structure and ground state.", "r²SCAN can choose the wrong magnetic order, or give one to a crystal that really has none."], "caution": "The crystal's structure or ground state is in some doubt; see the notes after the results.", "values": {"sites": {"Na1": {"Vzz_1e21_V_per_m2": -2.52, "asymmetry": 0.06, "isotope": "23Na", "quadrupole_coupling_size_MHz": 6.34, "highest_NQR_line_MHz": 3.17}, "Na2": {"Vzz_1e21_V_per_m2": 0.37, "asymmetry": 0.39, "isotope": "23Na", "quadrupole_coupling_size_MHz": 0.922, "highest_NQR_line_MHz": 0.473}, "Cu": {"Vzz_1e21_V_per_m2": -1.04, "asymmetry": 0.36, "Vzz_axis": "towards a neighbouring F", "isotope": "63Cu", "quadrupole_coupling_size_MHz": 5.53, "highest_NQR_line_MHz": 2.83}, "F1": {"Vzz_1e21_V_per_m2": 12.4, "asymmetry": 0.13}, "F2": {"Vzz_1e21_V_per_m2": 12.4, "asymmetry": 0.12}, "F3": {"Vzz_1e21_V_per_m2": 31.4, "asymmetry": 0.07}, "F4": {"Vzz_1e21_V_per_m2": 10.8, "asymmetry": 0.63}, "F5": {"Vzz_1e21_V_per_m2": 10.7, "asymmetry": 0.66}}}, "structure": {"cell": {"a": 7.11, "b": 7.878, "c": 5.564, "beta": 117.31}, "sites": [["Na", "2a", 0, 0, 0], ["Na", "4b", 0.0006, 0.2872, 0.5286], ["Cu", "2a", 0.5021, 0, 0.0319], ["F", "2a", 0.3441, 0, 0.2273], ["F", "2a", 0.6573, 0, 0.8337], ["F", "2a", 0.9961, 0, 0.5604], ["F", "4b", 0.1717, 0.3275, 0.2646], ["F", "4b", 0.3314, 0.173, 0.7999]], "relaxed_in": "r²SCAN", "starting_structure": "a calculated one from the Alexandria database"}, "ground_state": {"method": "r²SCAN", "program": "dft", "energy_above_hull_meV_per_atom": 73, "magnetic_order": "antiferromagnetic"}, "notes_on_the_results": {"notes": ["By Löwdin's projections, Cu's d orbitals hold 8.77 electrons, and dxy + dx²−y² − (dxz + dyz)/2 − dz² is −0.01, with z along the axis of Vzz. These counts move charge from anions to cations, so they compare only between sites with like neighbours, and to about 0.03 electron. A positive imbalance makes Vzz more positive, but uneven p orbitals, which aren't counted, often outweigh it.", "The remaining notes are on the crystal's structure and ground state.", "Without a U, the gap in r²SCAN of a compound with moments on an open d shell can be several times too narrow."]}, "run_times": {"this_property": ["r²SCAN single point with electric field gradients (22 atoms, 144 k-points, spin-polarised): 81 s on 16 vCPUs (Intel Xeon).", "r²SCAN single point (22 atoms, 144 k-points, spin-polarised): 89 s on 16 vCPUs (Intel Xeon).", "Together these used 45 vCPU-minutes."]}}